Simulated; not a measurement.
{"formula": "Cs2Hg2MnCl4", "space_group": "I4/mmm", "property": "effective masses", "method": {"name": "r²SCAN+rVV10 without spin–orbit coupling or phonons, as the bare bands' conductivity masses, averaged over each edge's carriers at 300 K", "program": "The DFT code and BoltzTraP2 26.3.1", "known_error": "We have no test on magnets, whose masses depend strongly on the functional."}, "notes": ["A carrier's mass is the harmonic mean over directions.", "The distance to the next band is the least at one k-point, among the states within 0.1 eV of the edge.", "Spin–orbit coupling on its heavy atoms can change the masses markedly.", "The moments are held in their order, which a real crystal may have lost at 300 K. Another order, even of nearly the same energy, can halve or double a heavy mass.", "The remaining notes are on the crystal's structure and ground state.", "Without a U, the gap in r²SCAN+rVV10 of a compound with moments on an open d shell can be several times too narrow.", "With spin–orbit coupling a gap in r²SCAN+rVV10 is usually too narrow, so it needn't be nearer the real one than the gap without.", "r²SCAN+rVV10 can choose the wrong magnetic order, or give one to a crystal that really has none."], "structure": {"cell": {"a": 7.805, "c": 8.816}, "sites": [["Cs", "4d", 0, 0.5, 0.25], ["Hg", "4e", 0, 0, 0.327], ["Mn", "2a", 0, 0, 0], ["Cl", "8h", 0.2226, 0.2226, 0]], "relaxed_in": "r²SCAN+rVV10", "starting_structure": "a calculated one from the Alexandria database"}, "values": {"electron_mass_mₑ": 0.45, "electron_masses_by_direction_mₑ": {"in the ab plane": 1.6, "along c": 0.19}, "electron_density_of_states_mass_mₑ": 0.73, "effective_density_of_conduction_states_at_300_K_per_cm3": 1.6e+19, "distance_to_the_next_conduction_band_of_its_spin_eV": 1.26, "hole_mass_mₑ": 1.0, "hole_masses_by_direction_mₑ": {"in the ab plane": 0.82, "along c": 2.0}, "hole_density_of_states_mass_mₑ": 1.0, "effective_density_of_valence_states_at_300_K_per_cm3": 2.7e+19, "distance_to_the_next_valence_band_of_its_spin_eV": 0.12}, "ground_state": {"method": "r²SCAN+rVV10", "program": "dft", "energy_above_hull_meV_per_atom": 86, "magnetic_order": "antiferromagnetic"}, "notes_on_the_results": {"notes": ["The magnetic cell is twice as large as the crystal's primitive cell. That folds the bands, so the next band can be the same one, brought from another wavevector."]}, "run_times": {"this_property": ["r²SCAN+rVV10 single point with band energies, 6 runs (18 atoms, 96 k-points, spin-polarised): from 31 s (bands at 18 k-points) to 2.4 min (bands at 320 k-points) on 16 vCPUs (Intel Xeon), summing to 9.1 min.", "BoltzTraP2, band interpolation and Boltzmann transport (18 atoms, 6 bands, 585 irreducible k-points): 6 s on 4 vCPUs (AMD EPYC).", "Together these used 2.4 vCPU-hours."]}}